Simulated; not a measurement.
{"formula": "BaSrSiS4", "space_group": "P2_1/m", "property": "lattice thermal conductivity", "of": {"temperature_K": 600}, "method": {"name": "the phonons' Boltzmann equation with three-phonon, four-phonon and isotope scattering, and wave-like tunnelling between branches, on forces from r²SCAN+rVV10", "program": "The DFT code, phono3py 4.13 and FourPhonon 1.3, with our own scripts for the force constants", "known_error": "In our tests near 300 K, some in PBEsol, crystals that were too anharmonic for this method or had imaginary modes came out at 0.3 to 4 times the measured value."}, "notes": ["Ba and Sr are ordered here on sites with like surroundings, over which a real sample may mix them at random. The conductivity is the ordered model's. Scattering by disorder is left out, so the disordered alloy's may be several times lower, above all where it mixes unlike masses.", "An element's sites are numbered in the order in which the structure lists them.", "Wavevectors q are in the reciprocal axes of the conventional cell.", "The remaining notes are on the crystal's structure and ground state.", "The gap in r²SCAN+rVV10 is typically 20 to 30% too narrow, by our tests."], "caution": "Some of these results are doubtful; see the notes after them.", "structure": {"cell": {"a": 6.552, "b": 6.684, "c": 8.597, "beta": 108.87}, "sites": [["Ba", "2e", 0.2116, 0.25, 0.4226], ["Sr", "2e", 0.283, 0.25, 0.9544], ["Si", "2e", 0.7088, 0.25, 0.7994], ["S", "2e", 0.8799, 0.25, 0.0546], ["S", "2e", 0.908, 0.25, 0.6467], ["S", "4f", 0.5006, 0.4998, 0.2562]], "relaxed_in": "r²SCAN+rVV10", "starting_structure": "a calculated one from the Alexandria database"}, "values": {"conductivity_W_per_m_K": null}, "ground_state": {"method": "r²SCAN+rVV10", "program": "dft", "energy_above_hull_meV_per_atom": 0, "magnetic_order": "none"}, "notes_on_the_results": {"notes": ["The conductivity isn't settled, since at 600 K the calculated widths of its phonons are on average 15.6% of their frequencies, counting none as over 100%, and we trust this perturbation theory only up to 8%. Without four-phonon scattering, whose calculated rates are unsure once they are so high, the mean width would be 7.7%. The fitted force constants give no imaginary phonon.", "The solution itself came to 0.43 W/(m K), as a mean over directions. That and the figures below may be far off, and count as no values. In our tests, crystals that were too anharmonic mostly came out at 0.4 to 0.9 times their measured conductivities, but CuI at 4 times. The force constants were fitted to the forces in 100 randomly displaced supercells, with Born charges found by perturbation theory with r²SCAN.", "By direction, the solution came to 0.40 W/(m K) along a, 0.46 along b and 0.45 along c, and its principal values are 0.38, 0.45 and 0.46. The lowest lies 14° from the normal to b and c.", "The heat capacity is 1.58 MJ/(m³ K). In displacements as large as classical thermal motion's, the cubic forces are 24% of the harmonic ones. The strongest bonds set that figure, which says little of a loosely held atom. Over all the modes, most of which carry little heat, the phonons' widths are on average 15.6% of their frequencies, and would be 7.7% without four-phonon scattering. Four-phonon collisions make 43% of the scattering of those that carry the heat.", "Half of the heat is carried by phonons below 48 cm⁻¹, and nine tenths below 239, in a spectrum that reaches 572 and whose widest gap runs from 410 to 518. Half is carried by free paths of over 1.5 nm, in modes that hold 1.2% of the heat capacity. Half is carried by phonons that are faster than 2.1 km/s, and half by those that live longer than 0.87 ps. These medians follow whichever modes still carry the heat, so more scattering can raise them.", "By frequency, in steps of 100 cm⁻¹ from zero, the shares of the heat are 73, 14, 6, 0, 0 and 7%. By branch, counted from the lowest at each wavevector, the first 6 carry 13, 23, 13, 12, 2 and 2%, and the other 36 together 34%.", "These are the 8 modes with the largest shares of the heat on this mesh of 567 wavevectors, each with its number of equivalent wavevectors, its frequency, speed and lifetime, and their joint share: branch 2 at q = (0, 0, 1/7), ×2, 16 cm⁻¹, 3.9 km/s, 7.8 ps, 4.2%; branch 2 at q = (0, 1/9, 0), ×2, 14 cm⁻¹, 2.6 km/s, 14 ps, 3.2%; branch 2 at q = (1/9, 0, 0), ×2, 19 cm⁻¹, 3.7 km/s, 5.8 ps, 3.0%; branch 2 at q = (1/9, 1/9, 0), ×4, 24 cm⁻¹, 3.0 km/s, 5.1 ps, 2.8%; branch 1 at q = (0, 0, 1/7), ×2, 15 cm⁻¹, 2.5 km/s, 12 ps, 2.8%; branch 3 at q = (1/9, 0, 0), ×2, 21 cm⁻¹, 4.1 km/s, 4.5 ps, 2.8%; branch 4 at q = (0, 0, 1/7), ×2, 28 cm⁻¹, 4.7 km/s, 3.2 ps, 2.6%; branch 4 at q = (1/9, 0, −1/7), ×2, 36 cm⁻¹, 5.0 km/s, 1.8 ps, 1.7%. The modes nearest Γ also stand for the longer waves that the mesh misses, so their shares, and those of the lowest frequencies, depend on the mesh. The four-phonon rates are sampled at random, so the lifetime and share of a mode that is scattered mostly that way can be far off.", "It would be 78% higher without four-phonon scattering, 1% higher with one isotope of each element, and the same by relaxation times, which treat every collision as resisting the flow. Tunnelling between modes gives 52% of it, or 0.23 W/(m K), which is left out of the shares of the heat above. Our own correction for the longest sound waves, which phono3py's mesh samples poorly, gives 6% of the conductivity. In grains of 100 nm, whose walls scatter every phonon, it is 0.42 W/(m K), or 98% as much. That includes 0.23 W/(m K) of tunnelling, which was calculated again with the walls' scattering added to the modes' widths. Of the heat in those grains, tunnelling aside, half is carried below 51 cm⁻¹ and nine tenths below 270, and the lowest three branches carry 47%. With tunnelling, the conductivity within such a grain is 0.39 W/(m K) along a, 0.45 along b and 0.43 along c. Tunnelling isn't calculated again for the mean values without four-phonon scattering and with one isotope of each element, but is held at 0.23 W/(m K).", "By the fitted force constants, the lowest optical mode at Γ is 25 cm⁻¹, moving the atoms mostly along b, with 64% of its kinetic energy on S (50% on S1 and 11% on S3) and 33% on Sr; and the lowest mode of the waves that double the cell, at q = (1/2, 0, 0), is 20 cm⁻¹, moving the atoms mostly along b, with 63% of its kinetic energy on S (49% on S1 and 13% on S3), 20% on Sr and 13% on Ba. Under 40 cm⁻¹ the fit can be off by tens of cm⁻¹, and can hide a weak instability. A mode can be low because its atoms are heavy, so these shares needn't show which atom is held most loosely.", "At 600 K its phonons are strongly damped. Heat then also shifts their frequencies, which is left out, and can change the value by a third or more.", "A separate calculation of its harmonic spectrum, by frozen waves, found no imaginary mode at its own wavevectors."]}, "run_times": {"this_property": ["Drawing of randomly displaced supercells: 2 s on 4 vCPUs (AMD EPYC).", "r²SCAN+rVV10 single point, 104 runs: from 7 s (42 atoms, 2×2×2 k-mesh) to 25 s (70 atoms, 2×2×2 k-mesh) on 16 vCPUs (AMD EPYC), summing to 24 min.", "r²SCAN DFPT permittivity and Born charges with their ground state (14 atoms, 24 k-points, 72-point k-mesh for the density and further k-points of its own for the field's response): 44 s on 16 vCPUs (AMD EPYC).", "phono3py and FourPhonon, phonon Boltzmann transport with three-phonon scattering and randomly sampled four-phonon processes, after a fit of force constants to given forces (14 atoms, 567 three-phonon q-points): 6.5 min on 16 vCPUs (AMD EPYC).", "Together these used 8.4 vCPU-hours."]}}